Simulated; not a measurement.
{"material": "amorphous Si₈₃N₁₀H₇ at 2.191 g/cm³", "nominal_atomic_percent": {"H": 7.0, "N": 10.0, "Si": 83.0}, "how_its_cells_were_made": "Learned potentials (NEPs) cooled 6 melts of about 106 atoms (starting temperature 2700 to 3400 K) at 6.9 to 470 K/ps, at the stated density. Of several coolings of each, the amorphous one of lowest energy was annealed by the learned potential PET-MAD. The amorphous ones were 4 from NEP89 and 2 from the NEP fitted to PBEsol. VASP, in r²SCAN+rVV10 without spin, then relaxed each glass's atoms at 0 K. Springs hindered gas molecules from forming while it was hot. The density is an input. So fast a quench leaves far more dangling bonds than a real film has, and the composition may really crystallise or unmix.", "cell": "Number 4 of 6. One cell's values scatter about the glass's.", "atoms_in_the_cell": {"H": 8, "N": 10, "Si": 88}, "structure": {"method": "A learned potential's quench, last relaxed in r²SCAN+rVV10 by our DFT code.", "cubic_cell_side_angstrom": 12.568, "positions_angstrom": {"H": [[11.65, 9.44, 7.72], [8.35, 4.64, 1.07], [9.98, 9.77, 6.99], [10.94, 11.16, 10.31], [9.03, 3.69, 11.52], [0.54, 4.98, 11.57], [7.54, 9.15, 1.76], [8.72, 1.15, 11.73]], "N": [[1.1, 6.61, 7.07], [10.7, 6.35, 6.82], [0.25, 5.47, 5.06], [9.26, 9.07, 6.77], [1.71, 0.97, 11.43], [8.0, 6.88, 7.56], [4.41, 0.32, 11.56], [6.96, 11.85, 11.02], [3.34, 1.92, 1.04], [12.16, 8.35, 5.39]], "Si": [[7.12, 5.28, 0.5], [3.62, 7.43, 9.98], [5.92, 0.73, 5.72], [3.09, 11.6, 1.85], [6.18, 6.61, 2.14], [2.29, 2.06, 10.1], [3.31, 12.45, 8.56], [0.42, 12.43, 10.92], [10.68, 2.99, 3.79], [4.27, 8.79, 4.41], [3.92, 10.02, 6.41], [5.35, 11.47, 11.67], [11.95, 3.27, 0.11], [11.8, 11.96, 5.87], [5.66, 8.82, 1.25], [3.75, 12.32, 6.19], [7.7, 6.4, 3.94], [9.57, 11.21, 0.4], [4.44, 1.26, 10.07], [2.31, 2.48, 2.4], [3.0, 0.58, 12.56], [6.43, 7.62, 7.25], [5.5, 11.25, 1.49], [10.66, 0.71, 7.47], [9.74, 6.72, 11.39], [10.31, 4.66, 7.38], [6.29, 2.69, 10.35], [0.15, 7.63, 10.01], [10.18, 6.55, 3.14], [10.47, 8.13, 9.64], [8.83, 12.22, 8.45], [7.46, 6.43, 11.09], [5.16, 3.18, 5.72], [12.2, 8.87, 1.5], [9.77, 10.42, 9.72], [2.58, 4.32, 9.67], [12.22, 6.75, 6.1], [3.51, 4.42, 7.29], [2.47, 5.75, 0.94], [9.57, 7.56, 7.53], [4.13, 5.58, 2.69], [3.42, 9.25, 2.07], [10.83, 1.97, 1.64], [11.3, 8.54, 3.86], [10.25, 7.59, 1.0], [1.87, 10.83, 9.7], [6.65, 4.84, 9.38], [0.79, 4.24, 1.72], [11.98, 4.95, 3.6], [1.71, 7.62, 8.34], [1.85, 5.58, 5.89], [6.6, 8.59, 11.57], [7.09, 11.56, 7.01], [1.87, 8.73, 11.17], [1.4, 1.19, 7.98], [11.98, 1.45, 9.25], [7.11, 4.54, 5.39], [7.77, 0.78, 4.04], [5.76, 9.79, 7.97], [9.62, 10.12, 3.89], [10.35, 4.4, 11.4], [7.7, 0.71, 10.38], [8.08, 10.47, 11.3], [11.37, 3.84, 9.37], [8.13, 9.81, 5.64], [4.9, 6.11, 8.31], [10.35, 2.63, 6.11], [12.43, 9.73, 6.46], [5.0, 2.35, 1.5], [11.94, 11.13, 0.42], [8.52, 2.88, 4.65], [3.76, 5.33, 11.49], [5.53, 3.79, 12.31], [6.55, 8.18, 4.99], [8.88, 0.82, 0.81], [4.96, 9.52, 10.19], [1.55, 0.43, 3.25], [6.76, 0.69, 1.86], [9.02, 9.45, 1.77], [4.23, 3.37, 3.51], [1.47, 0.39, 5.67], [11.97, 0.04, 2.28], [10.3, 12.29, 4.0], [1.78, 8.04, 0.91], [3.37, 6.69, 4.53], [1.9, 9.76, 7.55], [8.0, 5.11, 7.51], [0.5, 5.29, 10.1]]}}, "density": {"method": "It's an input.", "g_per_cm3": 2.19}, "pressure": {"method": "The static pressure at that density, in r²SCAN+rVV10 by our DFT code.", "known_error": "It was within 1.5 GPa of VASP's in 19 films. It depends on the quench, and isn't a prediction of a deposited film's stress.", "gpa": -2.4}, "thermal_conductivity": {"method": "Calculated by the harmonic theory of Allen and Feldman, in r²SCAN+rVV10 without spin, by our plane-wave PAW DFT code. That relaxed the cell's atoms again at its volume, to 0.003 eV/Å, and found its force constants by perturbation theory, at 500 eV and the k-point (¼, ¼, ¼). They were interpolated to 4×4×4 wavevectors. The long-ranged forces of the Born charges are left out in this cell, where the filled and empty levels at that k-point, which may be a defect's, lie within 0.5 eV, and the levels there are smeared by 0.05 eV. A mode's diffusivity sums its couplings to the others by the heat flux, and we gave that sum's delta function a Gaussian's standard deviation of 1.1 meV, which is four spacings of the lower half of the modes. The modes have Bose–Einstein statistics, and the structure is frozen at every temperature. Anharmonicity, the long free paths of sound waves, any electrons' heat and a film's interfaces are left out.", "known_error": "It failed its check, and can read far too low. For 17 films of silicon nitride, silicon and carbon at room temperature, it gave a median 0.7 of the measured value, and 0.4 to 1.0 for eight in ten. It told them apart no better than one constant does. Hydrogenated silicon came out at a third of the measured value, and a bulk diamond-like carbon at under a tenth. Three carbon films read 0.8 to 1.5 at room temperature, and 0.4 to 0.9 at 100 K.", "cautions": ["Some of these results are doubtful; see the notes after them."], "at_300_k_w_per_m_k": 0.669, "along_x_y_and_z_at_300_k_w_per_m_k": [0.665, 0.685, 0.658], "by_temperature_w_per_m_k": {"100 K": 0.416, "150 K": 0.538, "200 K": 0.606, "250 K": 0.645, "300 K": 0.669, "400 K": 0.696, "500 K": 0.709, "600 K": 0.717}, "notes_on_the_results": {"cautions": ["In this cell, halving or doubling the Gaussian changes the value at 300 K by 11%.", "In this cell, halving or doubling the Gaussian changes the value at 100 K by 17%."]}}, "run_times": ["r²SCAN+rVV10 relaxation, perturbation theory and Allen–Feldman sums in our DFT code (106 atoms): 1,722 s on 16 vCPUs (AMD EPYC)."]}